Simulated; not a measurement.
{"material": "amorphous Si₈₂B₁₈ oxide", "family": "silicate glasses and oxynitrides", "design": {"base": "Si", "second": "B", "second_percent": 18, "third": null, "third_percent": 0, "fourth": null, "fourth_percent": 0, "nitrogen": 0}, "nominal_atomic_percent": {"B": 6.19, "O": 65.64, "Si": 28.18}, "method": "One cell of this glass, which learned potentials quenched from the melt and DFT then relaxed. One cell's values scatter about the glass's. Springs kept the hot anions from pairing. So fast a quench leaves more disorder than a real glass has, and the composition may really crystallise or unmix. VASP then calculated the cells in r²SCAN+rVV10 at one k-point, without spin. A cell counts as relaxed if no force is over 0.15 eV/Å. A learned potential proposes how the ions follow a strain or a field, and directions in which it slides are pinned. That can leave one cell's modulus a fifth too high. The moduli are Voigt's averages, an upper bound. Neighbours are counted within 1.32 times the cation's usual distance to its three nearest anions, and their means are over the cations. The mean bond length averages each kind of bond's median. The formation energy is from the elements' crystals and molecules, whose runs had their own cutoff and k-meshes, with no correction. The electrons' responses are plain r²SCAN's. The spectrum is of independent electrons on a finer mesh, with the empty bands raised by HSE06's shift. Tauc's line is fitted where α is 30,000 to 200,000 per cm, and no gap is given where it ends well below the cells' lowest transitions. The index is at 633 nm, from ε∞ in a finite field, with that spectrum's dispersion.", "check_against_measurements": {"summary": "Against measurements on dense films and bulk glasses of oxides and oxynitrides, this method's mean error, and its root-mean-square error in a change, were: density 1% low and 5% (45 cases); Young's modulus 18% low and 21% (29 cases); index 1% high and 3% (34 cases); dielectric constant κ 3% low and 37% (76 cases); Tauc gap 13% low and 23% (31 cases, and 1 with no value). Over amorphous materials of all sorts, they were 1% high and 2% for 50 bond lengths, and 1% high and 13% for 53 coordination numbers. No formation energy or thermal conductivity was compared.", "properties": {"density": {"bar": "met", "least_change_taken_as_resolved": "12%"}, "Young's modulus": {"bar": "missed, with an error in a change of 21% (23% among films), against a bar of 11% and 64% for predicting no change", "least_change_taken_as_resolved": "26%"}, "refractive index": {"bar": "missed, with an error in a change of 4.1% among films, against a bar of 3.5% and 19% for predicting no change", "least_change_taken_as_resolved": "7%"}, "dielectric constant κ": {"bar": "missed, with an error in a change of 37% (45% among films), against a bar of 15% and 90% for predicting no change", "least_change_taken_as_resolved": "57%"}, "Tauc gap": {"bar": "missed, with an error in a change of 23%, against a bar of 9% and 39% for predicting no change", "least_change_taken_as_resolved": "26%"}, "mean bond length": {"bar": "missed, with an error in a change of 2.7% among films, against a bar of 2% and 22% for predicting no change", "least_change_taken_as_resolved": "4%"}, "mean coordination number": {"bar": "missed, with an error in a change of 13% (15% among films), against a bar of 10% and 69% for predicting no change", "least_change_taken_as_resolved": "17%"}}}, "atoms_in_the_cell": {"B": 6, "O": 65, "Si": 28}, "density_g_per_cm3": 2.15, "youngs_modulus_gpa": 59.773, "mean_coordination": 3.824, "mean_bond_length_angstrom": 1.583, "formation_energy_ev_per_atom": -2.911, "static_dielectric_constant": 3.663, "refractive_index": 1.459, "tauc_gap_ev": 8.611, "bulk_modulus_gpa": 39.53, "shear_modulus_gpa": 23.948, "electronic_dielectric_constant": 2.107, "hse06_gap_between_levels_at_gamma_ev": 7.494, "failures": [], "structure_from_the_learned_potential": {"cubic_cell_side_angstrom": 11.345, "positions_angstrom": {"B": [[10.14, 5.094, 3.801], [1.969, 2.376, 5.772], [10.93, 0.28, 8.283], [9.39, 10.25, 3.769], [5.846, 7.397, 3.817], [8.345, 0.57, 11.304]], "O": [[4.504, 1.86, 0.067], [6.779, 8.565, 9.099], [0.06, 5.276, 4.262], [9.797, 8.424, 10.071], [5.386, 1.243, 6.276], [10.876, 6.248, 9.007], [1.418, 0.56, 3.291], [3.476, 6.436, 11.287], [7.177, 1.269, 11.126], [6.435, 6.515, 7.516], [0.936, 3.984, 8.967], [1.846, 8.792, 7.379], [5.535, 6.908, 5.046], [5.411, 1.413, 9.09], [1.388, 7.291, 5.249], [5.399, 10.763, 10.853], [0.177, 1.488, 8.485], [6.855, 8.837, 0.958], [2.095, 6.367, 8.528], [0.492, 5.292, 6.768], [8.459, 10.146, 2.762], [5.761, 6.248, 10.051], [2.623, 5.043, 5.212], [5.273, 6.794, 2.732], [10.986, 9.971, 0.442], [4.249, 4.324, 3.27], [10.44, 1.723, 3.161], [8.652, 9.281, 7.431], [9.179, 4.358, 4.44], [5.084, 3.878, 5.723], [5.726, 10.471, 2.212], [10.851, 8.846, 6.196], [7.153, 2.672, 4.614], [8.972, 10.349, 5.063], [8.29, 6.383, 9.368], [10.871, 3.048, 0.932], [6.846, 4.835, 3.171], [2.181, 2.53, 7.097], [10.711, 10.209, 3.465], [1.627, 8.294, 11.318], [6.949, 11.106, 7.952], [1.575, 9.872, 4.935], [1.251, 3.184, 2.856], [3.448, 8.387, 9.465], [11.132, 7.692, 1.757], [9.872, 6.129, 0.06], [0.772, 5.298, 1.255], [8.634, 10.754, 10.628], [2.25, 3.256, 0.495], [6.726, 8.428, 3.69], [9.808, 5.587, 2.571], [6.103, 8.979, 6.628], [5.365, 4.885, 0.953], [1.551, 9.538, 2.27], [8.421, 3.013, 2.258], [10.387, 11.328, 7.062], [9.297, 1.026, 0.811], [7.041, 2.55, 7.308], [4.131, 8.861, 0.642], [4.089, 4.144, 10.16], [4.008, 7.402, 7.067], [2.547, 2.028, 9.597], [3.016, 2.525, 4.889], [0.718, 2.143, 5.262], [10.881, 10.715, 9.294]], "Si": [[9.742, 2.225, 1.775], [7.023, 9.468, 2.486], [7.905, 3.717, 3.622], [0.973, 3.698, 1.344], [6.201, 1.169, 7.712], [0.646, 8.89, 1.104], [3.755, 3.969, 4.769], [9.727, 9.971, 6.453], [6.166, 2.671, 5.896], [3.358, 2.816, 10.755], [0.761, 5.468, 8.345], [5.409, 5.183, 2.528], [5.529, 7.457, 6.556], [6.818, 6.92, 9.045], [2.844, 7.743, 8.114], [5.644, 1.0, 10.638], [1.092, 8.707, 5.948], [5.468, 9.735, 0.738], [1.155, 5.702, 5.362], [0.98, 10.379, 3.517], [0.634, 1.92, 3.65], [10.756, 6.174, 1.397], [9.716, 6.817, 9.958], [10.058, 9.963, 10.458], [3.18, 7.997, 11.02], [4.691, 5.432, 10.933], [7.097, 9.509, 7.8], [1.427, 2.496, 8.531]]}}, "structure_relaxed_by_dft": {"cubic_cell_side_angstrom": 11.345, "positions_angstrom": {"B": [[10.135, 5.093, 3.809], [1.978, 2.38, 5.778], [10.932, 0.283, 8.279], [9.397, 10.24, 3.763], [5.84, 7.396, 3.813], [8.348, 0.565, 11.302]], "O": [[4.501, 1.857, 0.075], [6.764, 8.57, 9.108], [0.054, 5.277, 4.27], [9.819, 8.426, 10.062], [5.38, 1.243, 6.274], [10.868, 6.243, 8.993], [1.425, 0.568, 3.283], [3.472, 6.427, 11.288], [7.174, 1.258, 11.127], [6.448, 6.524, 7.512], [0.944, 3.986, 8.975], [1.848, 8.792, 7.381], [5.53, 6.913, 5.048], [5.411, 1.419, 9.094], [1.389, 7.297, 5.244], [5.391, 10.76, 10.849], [0.185, 1.491, 8.466], [6.857, 8.831, 0.945], [2.091, 6.375, 8.55], [0.514, 5.296, 6.77], [8.47, 10.135, 2.75], [5.749, 6.245, 10.041], [2.624, 5.048, 5.19], [5.265, 6.789, 2.729], [10.995, 9.976, 0.445], [4.256, 4.318, 3.263], [10.445, 1.731, 3.162], [8.64, 9.274, 7.432], [9.174, 4.348, 4.44], [5.082, 3.887, 5.727], [5.736, 10.473, 2.204], [10.852, 8.844, 6.205], [7.14, 2.665, 4.607], [8.972, 10.333, 5.058], [8.285, 6.393, 9.384], [10.875, 3.056, 0.938], [6.848, 4.837, 3.168], [2.193, 2.544, 7.103], [10.722, 10.218, 3.464], [1.623, 8.282, 11.329], [6.946, 11.112, 7.954], [1.572, 9.883, 4.943], [1.253, 3.195, 2.864], [3.45, 8.393, 9.475], [11.129, 7.702, 1.775], [9.891, 6.137, 0.059], [0.776, 5.309, 1.27], [8.639, 10.747, 10.628], [2.253, 3.262, 0.499], [6.728, 8.423, 3.677], [9.807, 5.593, 2.577], [6.086, 8.985, 6.638], [5.366, 4.878, 0.944], [1.562, 9.538, 2.276], [8.422, 3.008, 2.258], [10.376, 11.319, 7.064], [9.303, 1.026, 0.806], [7.034, 2.556, 7.307], [4.131, 8.854, 0.649], [4.087, 4.135, 10.153], [4.006, 7.388, 7.081], [2.542, 2.015, 9.606], [3.021, 2.53, 4.886], [0.725, 2.143, 5.265], [10.886, 10.727, 9.298]], "Si": [[9.744, 2.222, 1.772], [7.03, 9.465, 2.478], [7.9, 3.71, 3.62], [0.978, 3.707, 1.35], [6.196, 1.174, 7.712], [0.648, 8.893, 1.113], [3.759, 3.973, 4.763], [9.718, 9.962, 6.455], [6.159, 2.673, 5.894], [3.355, 2.81, 10.757], [0.763, 5.468, 8.35], [5.412, 5.182, 2.52], [5.522, 7.456, 6.558], [6.815, 6.924, 9.049], [2.844, 7.745, 8.125], [5.641, 0.997, 10.642], [1.093, 8.711, 5.95], [5.467, 9.731, 0.734], [1.158, 5.707, 5.355], [0.988, 10.387, 3.519], [0.638, 1.926, 3.652], [10.757, 6.184, 1.407], [9.722, 6.821, 9.956], [10.07, 9.965, 10.458], [3.178, 7.991, 11.028], [4.687, 5.424, 10.927], [7.086, 9.514, 7.807], [1.432, 2.497, 8.532]]}}, "run_times": ["melt and quench on the learned potential PET-MAD-S 1.6 (with VASP's single points, to correct its pressure), 5 runs (99 atoms): 2,491 to 6,543 s each on 4 vCPUs (AMD EPYC, Intel Xeon).", "r²SCAN+rVV10 relaxation in VASP, 6 runs (99 atoms): 210 to 739 s each on 16 vCPUs (AMD EPYC, Intel Xeon).", "r²SCAN response to a field in VASP, 4 runs (99 atoms): 627 to 1,470 s each on 16 vCPUs (AMD EPYC, Intel Xeon).", "r²SCAN+rVV10 force constants in VASP, 4 runs (99 atoms): 400 to 827 s each on 16 vCPUs (AMD EPYC, Intel Xeon).", "r²SCAN+rVV10 elastic constants in VASP, 6 runs (99 atoms): 630 to 1,231 s each on 16 vCPUs (AMD EPYC, Intel Xeon).", "HSE06 levels in VASP, 4 runs (99 atoms): 102 to 147 s each on 16 vCPUs (AMD EPYC).", "r²SCAN optical spectrum in VASP, 4 runs (99 atoms): 371 to 588 s each on 16 vCPUs (AMD EPYC).", "r²SCAN response to a field in VASP (again, by damped steps, as the Born charges had missed their sum rule) (99 atoms): 1,239 s on 16 vCPUs (AMD EPYC).", "melt and quench on the learned potential PET-MAD-S 1.6 (99 atoms): 2,955 s on 4 vCPUs (Intel Xeon)."]}